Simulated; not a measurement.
{"title": "In dissolved in orthorhombic MoN", "series": ["Guests in orthorhombic MoN, between the sites", "Guests in orthorhombic MoN, on the Mo site", "Guests in orthorhombic MoN, on the N site", "In in conducting nitrides, between the sites", "In in conducting nitrides, on a metal's site", "In in conducting nitrides, on a non-metal's site"], "method": "Plane-wave PAW DFT in our DFT code, in a neutral periodic cell of the ideal crystal, of fixed size, at 0 K, with no zero-point energy or spin–orbit coupling. The learned potential PET-OMat-S 1.0 proposed starting structures, and gives none of the values. r²SCAN relaxed them with quicker settings: a 2×2×2 k-mesh, a smearing of 0.2 eV, coarser grids, larger cores for a host's late metals, and plane waves that fade out around 390 eV. r²SCAN's energies are single points at those structures, on a 7×7×6 mesh (interpolated from a coarser one) with that cutoff at 510 eV and a search for lower electronic and magnetic states, and are extrapolated from a smearing of 0.1 eV to none. PBEsol, RPBE and optB86b-vdW gave single points on the coarse mesh, with spin only where r²SCAN has moments and with those structures stretched to each one's own lattice, and take r²SCAN's correction for the mesh.", "definitions": "A solution energy is that of putting one guest atom in the crystal, and is positive where that costs energy. The guest comes from body-centred tetragonal In. A removed host atom goes to a reservoir at either of two limits. Each is where the host meets that pure element (body-centred cubic Mo; N₂ gas) or, if that comes first, where the other element's vacancies cost nothing. Each method has its own limits, which are named as in r²SCAN. These are outer bounds, which ignore antisites, the host's other compounds and any that the guest would form. A relaxation volume is by how much the defect would swell the crystal at a fixed shape (which the bulk modulus also assumes), from the cell's pressure. The strain energy is roughly what that swelling would take off the solution energy, and hasn't been taken off. A route's highest saddle includes the making of any vacancy, and so is its activation energy in equilibrium, along its easiest direction. Routes and sites that aren't listed aren't compared, and may be lower.", "known_errors": "These solution energies haven't been checked against measurements. Interstitials' barriers in compounds haven't been checked against measurements. In compounds, activation energies were on average 51% off the measured ones, and 9 of 10 were too high. That misses our mark for the values. In tests, a final mesh 1.6 times as dense moved 9 solution energies by 0.03 eV on average (0.9% of their size, and 0.06 eV at most). Cells of twice the size moved 15 solution energies by 0.05 eV on average (1.4% of their size, and 0.19 eV at most). VASP in our DFT code's place moved 9 solution energies by 0.01 eV on average (0.3% of their size, and 0.03 eV at most).", "doubts": ["Some of these results are doubtful; see the notes after them."], "host": {"name": "orthorhombic MoN", "structure": "MnP type, a distortion of the NiAs stacking, as a model of the hexagonal δ phase, which is unstable at 0 K in r²SCAN", "space_group": "Pnma (62)", "r²SCAN lattice constants, Å": [5.619, 2.854, 5.016], "r²SCAN bulk modulus, GPa": 355, "supercell": "96 sites, at least 10.24 Å from their images", "formation energy, eV per atom": {"r²SCAN": -0.51, "PBEsol": -0.61, "RPBE": -0.22, "optB86b-vdW": -0.59}, "r²SCAN mean Bader charges, e": {"Mo": 1.48, "N": -1.48}, "r²SCAN chemical potentials, in eV from the pure elements'": {"Mo-rich": {"Mo": 0.0, "N": -1.03}, "N-rich": {"Mo": -1.03, "N": 0.0}}}, "sites": {"on the Mo site": {"solution energy, eV": {"against pure Mo": {"r²SCAN": 3.21, "PBEsol": 3.44, "RPBE": 3.34, "optB86b-vdW": 3.43}, "Mo-rich": {"r²SCAN": 3.21, "PBEsol": 3.44, "RPBE": 3.34, "optB86b-vdW": 3.43}, "N-rich": {"r²SCAN": 2.18, "PBEsol": 2.37, "RPBE": 2.9, "optB86b-vdW": 2.35}}, "agreement": "r²SCAN, PBEsol, RPBE and optB86b-vdW put its value against pure Mo from 3.21 to 3.44 eV, a spread of 7% of r²SCAN's value.", "in r²SCAN": {"guest's nearest atoms' distances, Å": {"N": [2.21, 2.23, 2.24, 2.26, 2.27, 2.3], "Mo": [2.82, 2.84]}, "guest's Bader charge, e": 1.61, "guest's Bader volume, Å³": 10.7, "guest's moment, μB": 0.0, "relaxation volume, Å³": 5.0, "those distances in the perfect crystal, Å": {"N": [2.15, 2.18, 2.18, 2.18, 2.18, 2.22], "Mo": [2.65, 2.65]}, "guest's distance from the site, Å": 0.09, "largest move of a host atom, Å": 0.18, "strain energy of the fixed cell, eV": 0.03, "atoms around the guest (x y z from it, Å)": "N 1.36 -1.47 -0.94; N 1.41 1.48 -0.90; N -1.46 1.48 0.84; N -1.51 -1.47 0.81; N -1.35 0.03 -1.83; N 1.58 -0.01 1.67; Mo -2.81 0.06 -0.21; Mo 2.83 -0.06 -0.19; Mo 0.04 -1.54 2.44; Mo 0.06 1.55 2.44; Mo 0.04 -2.96 0.07; Mo 0.03 2.97 0.08; Mo 0.05 1.53 -2.73; Mo 0.06 -1.49 -2.75"}}, "on the N site": {"solution energy, eV": {"against pure N": {"r²SCAN": 9.59, "PBEsol": 9.17, "RPBE": 8.52, "optB86b-vdW": 9.14}, "Mo-rich": {"r²SCAN": 8.57, "PBEsol": 7.96, "RPBE": 8.08, "optB86b-vdW": 7.95}, "N-rich": {"r²SCAN": 9.59, "PBEsol": 9.03, "RPBE": 8.52, "optB86b-vdW": 9.03}}, "agreement": "r²SCAN, PBEsol, RPBE and optB86b-vdW put its value against pure N from 8.52 to 9.59 eV, a spread of 11% of r²SCAN's value.", "in r²SCAN": {"guest's nearest atoms' distances, Å": {"Mo": [2.45, 2.45, 2.45, 2.46, 2.48, 2.49], "N": [2.82, 2.83, 2.84, 2.87, 2.96, 3.01, 3.08, 3.14]}, "guest's Bader charge, e": -0.13, "guest's Bader volume, Å³": 14.8, "guest's moment, μB": 0.0, "relaxation volume, Å³": 17.9, "those distances in the perfect crystal, Å": {"Mo": [2.15, 2.18, 2.18, 2.18, 2.18, 2.22]}, "guest's distance from the site, Å": 0.08, "largest move of a host atom, Å": 0.37, "strain energy of the fixed cell, eV": 0.37, "atoms around the guest (x y z from it, Å)": "Mo -1.44 1.57 -1.20; Mo -1.40 -0.02 2.01; Mo 1.69 -0.08 1.77; Mo -1.43 -1.59 -1.21; Mo 1.67 1.62 -0.88; Mo 1.66 -1.64 -0.88; N 0.16 1.40 2.44; N 0.01 2.83 -0.06; N 0.01 -2.84 -0.06; N 0.14 -1.43 2.49; N 0.16 1.44 -2.58; N 0.16 -1.48 -2.62; N -2.61 1.44 0.75; N -2.66 -1.46 0.80; N -2.81 -0.02 -1.81; N 2.84 -0.02 -1.78; N 3.02 1.40 0.78; N 3.05 -1.43 0.76"}}, "added, as an interstitial": {"solution energy, eV": {"r²SCAN": 10.8, "PBEsol": 11.26, "RPBE": 10.43, "optB86b-vdW": 10.95}, "agreement": "r²SCAN, PBEsol, RPBE and optB86b-vdW put it from 10.43 to 11.26 eV, a spread of 8% of r²SCAN's value.", "in r²SCAN": {"form": "The guest is on a site of Mo, 0.11 Å from its centre. Empty or shared site: N (2.0 Å from the guest). An atom of N (2.5 Å from the guest) lies off the sites, 1.94 Å from an atom of Mo. An atom of Mo (2.9 Å from the guest) lies off the sites, 1.94 Å from an atom of N.", "guest's nearest atoms' distances, Å": {"N": [2.24, 2.25, 2.31, 2.35, 2.4, 2.51], "Mo": [2.77, 2.86, 2.86, 2.86]}, "guest's Bader charge, e": 1.32, "guest's Bader volume, Å³": 11.9, "guest's moment, μB": 0.0, "relaxation volume, Å³": 29.2, "atoms around the guest (x y z from it, Å)": "N -1.31 1.46 -1.08; N -1.28 -1.47 -1.14; N 1.39 0.02 -1.85; N 1.67 1.51 0.66; N 1.83 -1.45 0.57; N -2.13 -0.02 1.32; Mo 0.44 -1.93 1.94; Mo -0.81 -0.15 2.73; Mo 0.27 1.88 2.13; Mo -2.81 -0.05 -0.52; Mo 2.90 0.11 -0.34; Mo 0.10 2.97 -0.14; Mo 0.06 -3.01 -0.27; Mo 0.05 1.36 -2.85; Mo 0.06 -1.38 -2.86; N 1.33 -0.02 3.15; N -1.40 -2.87 1.38", "strain energy of the fixed cell, eV": 0.98}}}, "compared": {"Mo-rich": {"lowest of these sites": {"r²SCAN": "Mo site", "PBEsol": "Mo site", "RPBE": "Mo site", "optB86b-vdW": "Mo site"}, "each route's highest saddle over the guest on its lowest site, or in a pair with a vacancy where that lies lower, eV": {"as an interstitial": {"r²SCAN": 10.72, "PBEsol": 10.66, "RPBE": 10.51, "optB86b-vdW": 10.4}, "by Mo vacancies": {"r²SCAN": 3.29, "PBEsol": 3.75, "RPBE": 3.15, "optB86b-vdW": 3.57}}, "such a pair's depth under the lowest site, with its vacancy paid for and with no clusters, eV": {"on Mo sites": {"r²SCAN": -0.04, "PBEsol": -0.22, "RPBE": 0.38, "optB86b-vdW": -0.21}}, "lowest of these routes": {"r²SCAN": "by Mo vacancies", "PBEsol": "by Mo vacancies", "RPBE": "by Mo vacancies", "optB86b-vdW": "by Mo vacancies"}}, "N-rich": {"lowest of these sites": {"r²SCAN": "Mo site", "PBEsol": "Mo site", "RPBE": "Mo site", "optB86b-vdW": "Mo site"}, "each route's highest saddle over the guest on its lowest site, or in a pair with a vacancy where that lies lower, eV": {"as an interstitial": {"r²SCAN": 12.73, "PBEsol": 12.58, "RPBE": 11.38, "optB86b-vdW": 12.34}, "by Mo vacancies": {"r²SCAN": 3.25, "PBEsol": 3.53, "RPBE": 3.15, "optB86b-vdW": 3.36}}, "such a pair's depth under the lowest site, with its vacancy paid for and with no clusters, eV": {"on Mo sites": {"r²SCAN": 0.99, "PBEsol": 0.85, "RPBE": 0.82, "optB86b-vdW": 0.86}}, "lowest of these routes": {"r²SCAN": "by Mo vacancies", "PBEsol": "by Mo vacancies", "RPBE": "by Mo vacancies", "optB86b-vdW": "by Mo vacancies"}}}, "notes_on_the_results": {"doubts": ["With the quicker settings the perfect supercell distorts by itself, and gains 0.07 eV. Its defects may distort it differently, so their energies are uncertain by about that much.", "The route as an interstitial has doubts, which its own record lists.", "The route by Mo vacancies has doubts, which its own record lists."]}, "run_times": ["r²SCAN relaxation of the perfect supercell, in our DFT code (96 atoms): 48 s on 16 vCPUs (AMD EPYC).", "r²SCAN single points at the full cutoff, on the fine mesh with a search for lower electronic states, and on the coarse mesh, in our DFT code (96 atoms): 607 s on 16 vCPUs (AMD EPYC).", "single points in PBEsol, RPBE, optB86b-vdW, in our DFT code (96 atoms): 63 s on 8 vCPUs (AMD EPYC).", "relaxations of a reference crystal or molecule in each functional, in our DFT code, 8 runs (1 to 8 atoms): 6 to 66 s each on 8 vCPUs (AMD EPYC).", "a search for single sites' forms with the learned potential PET-OMat-S 1.0, which only proposes structures, 2 runs (96 atoms): 45 to 47 s each on 4 vCPUs (Intel Xeon).", "r²SCAN relaxations of one site, in our DFT code, 2 runs (96 atoms): 86 to 127 s each on 8 vCPUs (AMD EPYC 9755, Intel Xeon 6975P-C).", "r²SCAN single points at the full cutoff, on the fine mesh with a search for lower electronic states, and on the coarse mesh, in our DFT code, 10 runs (96 to 97 atoms): 30 to 57 s each on one H100.", "single points in PBEsol, RPBE, optB86b-vdW, in our DFT code, 3 runs (96 to 97 atoms): 9 to 32 s each on one H100.", "a search for forms and paths with the learned potential PET-OMat-S 1.0, which only proposes structures (97 atoms): 1,827 s on 8 vCPUs (Intel Xeon).", "a stretch of the search for the lowest path, which is many r²SCAN relaxations and elastic bands, in our DFT code (97 atoms): 861 s on one H100."]}